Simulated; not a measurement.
{"kind": "a ferroelectric domain wall's energy and its barrier to moving", "material": "PbTiO₃", "phase": "the tetragonal perovskite (P4mm), whose non-polar parent is cubic", "condition": "held at its measured room-temperature lattice (doi:10.1107/S2052520616005114)", "wall": "180° wall on (110)", "method": "Plane-wave PAW DFT at 0 K, with no applied field and no zero-point energy, in our DFT code, whose builds are named with the runs below. The main method is r²SCAN+rVV10, on whose forces the structures were relaxed. The periodic cell has 55 sites and two walls, and is 30 Å long. Its first two vectors are the single domain's, and its third was free, under that domain's own stress, so that the energies are enthalpies. The two domains were joined at a plane and relaxed, from 2 starts. The learned potential PET-MAD then relaxed 15 shaken or shifted copies of one wall, and found no other low form that passed our tests. The step is a climbing elastic band of 5 images, on which one wall moves by 2.76 Å to its next like place, everywhere at once. PET-MAD relaxed 4 starting paths, and DFT 1 of them, with steps that the potential proposed. All that was done again in r²SCAN and PBEsol, each on the same lattice. The values in LDA and HSE06 are single points on the main method's structures, which tend to agree better than separate relaxations would. In one test such points' barriers in the LDA and HSE06 changed by 15 mJ/m² with the cell's length, or about a fifth of a typical 180° wall's. Our DFT code's energies are on a 6×4×1 k-mesh through Γ, where the relaxations had it shifted, at a cutoff of 540 eV (510 in HSE06). Its search for lower electronic states was on for each of those points, which were closed shells, without spin. A real wall moves far more easily, by small nuclei and with the help of heat.", "numerical_checks": "In a few early wurtzites and PbTiO₃, VASP's wall energies and barriers on the same structures lay within 3% of these. In 19 walls a search three times as wide changed no energy by over 0.1%, and lowered no barrier by over 3.4 mJ/m² (7%). In short cells of 17 wurtzites and PbTiO₃ the RPA's wall energies lay 3 to 14% over r²SCAN's, and its barriers within 9%. In AgI, CuI and CuBr its energies were 25 to 290% higher, and its barriers up to 41%. In nine fluorites its energies lay within 3%, but for the Pbca wall's, which were about 10 mJ/m² (35 to 71%) lower, and its barriers were up to 54% higher. In longer cells GaN's values moved by under 1%, and the energy and barrier of PbTiO₃'s 90° wall by 1.5 and 11%.", "series": ["Domain walls in PbTiO₃, held at its measured room-temperature lattice (doi:10.1107/S2052520616005114), changing the wall"], "lab_check": "No measured barrier or binding energy was found, nor any directly measured wall energy, so those are unchecked. The check on walls' widths was missed. In the main method PbTiO₃'s 90° wall has a width 2ξ of 3.5 Å, against 10 to 15 Å imaged at room temperature (65 to 77% less), and its energy of 70 mJ/m² is 40% above an estimate from those images (both as quoted in arXiv:cond-mat/0109257). Its 180° wall on SrTiO₃'s lattice goes from −90% to +90% in 1.4 cells, against 2 to 3 (arXiv:2209.01912). BaTiO₃'s 90° wall couldn't be compared, since its unstrained tetragonal phase is unstable at 0 K. PbTiO₃'s c/a is 1.086 in the main method and 1.167 in plain r²SCAN, against 1.064 at room temperature (2 and 10% more; doi:10.1107/S2052520616005114). Fe paired with an oxygen vacancy pins walls more than Nb does, as the hardening of PZT suggests (PMC5458888).", "wall_energy_mJ_per_m2": {"r²SCAN+rVV10": 170.3, "r²SCAN": 172.8, "PBEsol": 156.4, "LDA": 173.5, "HSE06": 186.8}, "barrier_to_one_step_mJ_per_m2": {"r²SCAN+rVV10": 71.4, "r²SCAN": 74.4, "PBEsol": 70.4, "LDA": 80.7, "HSE06": 92.0}, "agreement": "The methods agree on the sign of the wall's energy, and span 16% of the largest value. The methods agree on the sign of the barrier, and span 23% of the largest value.", "frame": "The wall lies in the xy plane, with the domain A above it and B below, and a step moves it upwards, so that B grows. From the non-polar parent, A's cations are shifted against its anions towards +x, and B's towards −x, and at a 90° wall both towards +z as well. A row is a line of atoms along x.", "in_r²SCAN+rVV10": {"single_domain": {"lattice_Å": {"a": 3.899, "c": 4.15}, "tensile_stress_GPa": {"a": 1.1, "c": 0.1}, "change_of_polarisation_as_the_wall_passes_by_Berry_phases_µC_per_cm2": 183.5}, "expansion_across_the_wall_pm": 0, "offset_of_A's_Ti_lattice_from_B's_along_x_and_y_pm": [35, 0], "width_2ξ_of_a_tanh_profile_Å": 2.8, "largest_polar_shift_along_y_in_the_wall_Å": 0.07, "rows_across_the_wall": {"columns": "element, height above the wall (Å), shift along x (Å) from the middle of its 12 or 6 oxygens", "rows": ["Pb -6.9 -0.492", "Ti -6.9 -0.324", "Pb -4.1 -0.485", "Ti -4.1 -0.316", "Pb -1.4 -0.341", "Ti -1.4 -0.261", "Pb 1.4 0.340", "Ti 1.4 0.260", "Pb 4.1 0.485", "Ti 4.1 0.316", "Pb 6.9 0.489", "Ti 6.9 0.324"]}, "bonds_and_charges": {"about": "An ion's neighbours are the counter-ions within 1.27 times the mean of its three shortest bonds.", "in_a_domain": {"Pb": {"ions_by_number_of_neighbours": {"8": 1}, "shortest_mean_longest_bond_Å": [2.509, 2.653, 2.798], "least_and_most_Bader_charge": [1.43, 1.43]}, "Ti": {"ions_by_number_of_neighbours": {"6": 1}, "shortest_mean_longest_bond_Å": [1.768, 2.01, 2.382], "least_and_most_Bader_charge": [2.3, 2.3]}, "O": {"least_and_most_Bader_charge": [-1.27, -1.19]}}, "within_2.9_Å_of_the_wall": {"O": {"least_and_most_Bader_charge": [-1.27, -1.21]}, "Pb": {"ions_by_number_of_neighbours": {"12": 2}, "shortest_mean_longest_bond_Å": [2.505, 2.832, 3.165], "least_and_most_Bader_charge": [1.44, 1.44]}, "Ti": {"ions_by_number_of_neighbours": {"6": 2}, "shortest_mean_longest_bond_Å": [1.796, 2.005, 2.355], "least_and_most_Bader_charge": [2.31, 2.31]}}, "the_same_at_the_top_of_the_step": {"Pb": {"ions_by_number_of_neighbours": {"11": 2, "12": 1}, "shortest_mean_longest_bond_Å": [2.434, 2.809, 3.195], "least_and_most_Bader_charge": [1.43, 1.43]}, "Ti": {"ions_by_number_of_neighbours": {"6": 3}, "shortest_mean_longest_bond_Å": [1.794, 2.003, 2.358], "least_and_most_Bader_charge": [2.31, 2.33]}, "O": {"least_and_most_Bader_charge": [-1.28, -1.21]}}}, "step": {"wall's_area_in_the_cell_Å2": 22.9, "images'_energies_meV": [0, 21, 102, 53, 17, 2, 0], "share_of_the_step's_dipole_by_formal_charges": [0.0, 0.16, 0.5, 0.7, 0.86, 0.97, 1.0], "furthest_move": "Pb, by 0.55 Å"}}, "in_r²SCAN": {"lattice_Å": {"a": 3.899, "c": 4.15}, "tensile_stress_GPa": {"a": -0.5, "c": -1.8}, "change_of_polarisation_as_the_wall_passes_by_Berry_phases_µC_per_cm2": 185.2, "width_2ξ_Å": 2.8}, "in_PBEsol": {"lattice_Å": {"a": 3.899, "c": 4.15}, "tensile_stress_GPa": {"a": 1.5, "c": 0.1}, "change_of_polarisation_as_the_wall_passes_by_Berry_phases_µC_per_cm2": 183.8, "width_2ξ_Å": 2.8}, "band_edges": {"about": "On the k-mesh, with the potentials lined up in the middles of the domains.", "r²SCAN+rVV10": {"gap_of_a_single_domain_eV": 2.031, "gap_of_the_cell_with_walls_eV": 2.047, "shifts_of_its_valence_and_conduction_edges_eV": [-0.04, -0.02]}, "HSE06": {"gap_of_a_single_domain_eV": 2.909, "gap_of_the_cell_with_walls_eV": 2.913, "shifts_of_its_valence_and_conduction_edges_eV": [-0.04, -0.04]}}, "structure_in_r²SCAN+rVV10": {"about": "The atoms within 5.5 Å of the plane where the domains were joined, in Å.", "cell": [[4.15, 0.0, 0.0], [0.0, 5.514, 0.0], [0.0, 2.757, 30.336]], "atoms": ["Pb -0.369 2.661 -4.128", "Ti 1.877 -0.099 -4.131", "O 0.101 -0.104 -4.108", "O 2.196 4.033 -2.753", "O 2.203 1.267 -2.764", "Pb -0.298 -0.057 -1.422", "Ti 1.873 2.670 -1.363", "O 0.077 2.630 -1.398", "O 2.059 1.240 -0.019", "O 2.039 3.997 0.024", "Pb 0.245 2.700 1.429", "Ti 2.225 5.427 1.368", "O -0.129 5.387 1.404", "O 1.895 4.025 2.770", "O 1.902 1.276 2.758", "Pb 0.317 5.418 4.131", "Ti 2.221 2.658 4.138", "O -0.153 2.652 4.111"]}, "run_times": ["r²SCAN+rVV10 relaxation of the unit cell in our DFT code, with starts or steps proposed by the learned potential PET-MAD, and its Berry phases, 2 runs (5 atoms): 31 to 66 s each on 8 vCPUs (AMD EPYC).", "r²SCAN+rVV10 relaxations and elastic bands of a clean wall in our DFT code, with starts or steps proposed by the learned potential PET-MAD (55 atoms): 874 s on 8 vCPUs (AMD EPYC).", "r²SCAN+rVV10 single points in our DFT code, with a search for lower electronic states (55 atoms): 263 s on 8 vCPUs (AMD EPYC).", "LDA single points in our DFT code, with a search for lower electronic states (55 atoms): 67 s on 8 vCPUs (AMD EPYC).", "HSE06 single points in our DFT code, with a search for lower electronic states (55 atoms): 45 s on one H100.", "r²SCAN relaxation of the unit cell in our DFT code, with starts or steps proposed by the learned potential PET-MAD, and its Berry phases, 2 runs (5 atoms): 32 to 49 s each on 8 vCPUs (AMD EPYC).", "r²SCAN relaxations and elastic bands of a clean wall in our DFT code, with starts or steps proposed by the learned potential PET-MAD (55 atoms): 792 s on 8 vCPUs (AMD EPYC).", "r²SCAN single points in our DFT code, with a search for lower electronic states (55 atoms): 235 s on 8 vCPUs (AMD EPYC).", "PBEsol relaxation of the unit cell in our DFT code, with starts or steps proposed by the learned potential PET-MAD, and its Berry phases, 2 runs (5 atoms): 38 to 44 s each on 8 vCPUs (AMD EPYC).", "PBEsol relaxations and elastic bands of a clean wall in our DFT code, with starts or steps proposed by the learned potential PET-MAD (55 atoms): 1,099 s on 8 vCPUs (AMD EPYC).", "PBEsol single points in our DFT code, with a search for lower electronic states (55 atoms): 67 s on 8 vCPUs (AMD EPYC)."]}